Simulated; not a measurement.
{"material": "amorphous SiO₂/largely crystalline HfO₂ with an oxide layer of 50% Ba and 50% Mg", "family": "dipole layers between amorphous silica and largely crystalline hafnia", "design": {"dopant": "Ba", "codopant": "Mg", "share": 50}, "added_cations_1e14_per_cm2": {"Ba": 3.63, "Mg": 3.63}, "method": "Learned potentials made this structure. NEP89 quenched the two films, and PET-MAD relaxed them, and then, with every mass set to 25 u, melted the middle of the stack at 5000 K, held it at 3200 K for 4.5 ps, cooled it to 1400 K in 9 ps and then to 100 K, and relaxed it. r²SCAN at 500 eV (PAW, Γ point, dipole correction) then relaxed it for up to 12 steps, towards 0.12 eV/Å. Atoms tagged 0 stayed where the potentials put them, and those tagged 2 moved as one body. The undoped stacks' and crystalline oxides' values were calculated beforehand in the DFT code, with the same PAW files. A threshold shift is the vacuum step of a blank, which is the same stack with a layer of HfO₂, less this stack's.", "check_against_measurements": "This method missed its check: for six elements, differences between mean shifts were 0.32 V off, where 0.25 was allowed and predicting no change gives 0.44. That supports a large change's direction, and not its size. The other quantities are unchecked. No measured shift was compared for Ba.", "limits": "There is no silicon channel, gate metal or fixed charge, and the layer was put at the interface by hand. The potentials have no explicit long-range electrostatics. PET-MAD's energies favour large dipoles more than r²SCAN's do, so it probably exaggerates differences between layers. The slab's free faces can set its gap. The melt's height is fixed by an assumed volume for each oxide, which the added thickness mostly repeats.", "note": "This is one small glass. Its step scatters from glass to glass by 0.6 to 1.2 V, depending on the layer, so only the mean of many is a prediction. A state's shares are as the DFT code divides it among the atoms, and another division would give other shares.", "zero_of_the_shifts": "The blank only adds HfO₂ to HfO₂, which should shift nothing, yet its vacuum step lies 0.26 ± 0.05 V from that of the stack with no layer, for an unknown cause. So the zero of these shifts is unsure by about that much, and those from the blank were mostly more negative than the measured ones.", "threshold_shift_of_all_cells_V": {"mean": -0.983, "standard_error": 0.074, "cells": 128, "mean_from_the_stack_with_no_layer": -0.718}, "r2SCAN": {"vacuum_step_hafnia_less_silica_eV": -0.292, "slab_gap_eV": 3.943, "highest_filled_state_shares": {"O": 0.94, "Si": 0.02, "Hf": 0.03, "Mg": 0.0, "Ba": 0.01}, "lowest_empty_state_shares": {"O": 0.63, "Si": 0.3, "Hf": 0.0, "Mg": 0.04, "Ba": 0.03}, "threshold_shift_V": -1.228, "largest_force_left_eV_per_angstrom": 0.091, "dopants": {"Ba": {"effective_coordination_number": 5.27, "oxygen_bond_angstrom": 2.713, "share_of_its_oxygens_on_Si": 0.6, "share_of_its_oxygens_on_Hf": 0.5}, "Mg": {"effective_coordination_number": 3.66, "oxygen_bond_angstrom": 1.972, "share_of_its_oxygens_on_Si": 0.64, "share_of_its_oxygens_on_Hf": 0.36}}, "Si_O_Si_bridges": 44, "oxygens_on_one_Si": 9, "O_O_bonds": 0}, "structure_from_the_learned_potentials": {"cell_angstrom": [10.5, 10.5, 29.0], "elements": "O Si O Si O O O Si O O Si Si O O Si Si O Si O Si O O O O O O Si O O Si Si O Si O O O O O O O O O Si O Si Si Si Si O O O O O O O O Si Si O O O O Si Si O O Si O O O O Si O O Hf O Hf O O O O O O O Hf Hf O Hf O O O O O O O O O O O Hf O Hf O O O Hf Hf O Hf O Hf O O O O Hf O O O O O Hf Hf Hf O Hf O Hf O O O O O Hf Hf O Hf Hf Hf O Hf O Hf O O O Mg Ba O Ba Mg O O Mg O O Ba Ba Mg O", "tags": "1001101011100111000101100011100111001000000110010111100010001011001111101211211111111112221221112222222121112221222121212221111122212112222111221111111111111111", "positions_angstrom": [[7.101, 2.553, 11.788], [8.084, 5.656, 6.625], [2.458, 1.23, 7.822], [2.096, 0.579, 11.704], [4.141, 6.25, 9.98], [4.621, 7.228, 5.53], [2.207, 3.258, 9.86], [8.967, 0.831, 7.21], [3.764, 7.322, 12.438], [6.314, 7.953, 10.573], [2.224, 3.459, 11.5], [7.81, 8.662, 6.827], [7.625, 8.585, 8.46], [8.59, 6.681, 10.664], [3.179, 6.347, 11.278], [6.702, 9.252, 9.654], [8.011, 5.58, 8.254], [2.859, 3.557, 5.792], [8.404, 7.239, 6.298], [7.134, 6.74, 11.393], [5.014, 1.647, 7.268], [8.006, 0.342, 13.15], [10.22, 6.641, 15.35], [6.356, 9.006, 6.195], [0.539, 3.223, 7.99], [4.599, 8.04, 7.994], [7.082, 3.627, 10.539], [8.744, 4.119, 10.052], [5.093, 9.485, 13.443], [5.016, 5.669, 5.944], [3.93, 6.607, 8.42], [7.228, 10.462, 10.635], [1.239, 7.393, 9.262], [10.318, 9.144, 14.245], [9.648, 1.973, 6.261], [4.716, 5.544, 7.522], [1.176, 0.731, 10.351], [10.43, 6.488, 8.978], [6.643, 5.344, 5.86], [5.637, 10.237, 8.784], [2.336, 6.854, 8.178], [2.965, 3.714, 7.404], [6.07, 1.26, 8.415], [6.578, 5.134, 11.074], [3.756, 8.948, 12.861], [10.417, 3.417, 6.471], [4.815, 8.59, 6.464], [1.32, 9.964, 14.43], [9.85, 0.458, 8.504], [9.722, 9.375, 10.921], [1.094, 0.277, 12.934], [2.85, 2.027, 11.995], [1.767, 6.968, 10.757], [3.967, 4.629, 5.197], [7.546, 1.38, 7.768], [0.984, 8.976, 9.069], [7.88, 1.046, 11.692], [3.644, 0.997, 6.679], [3.87, 9.921, 6.249], [9.304, 4.615, 6.24], [3.042, 4.817, 11.879], [1.226, 3.705, 5.489], [9.044, 5.745, 9.47], [10.159, 8.216, 15.671], [8.76, 9.914, 6.422], [3.258, 1.998, 5.433], [0.035, 10.114, 9.784], [9.314, 1.551, 11.24], [6.249, 2.682, 9.43], [0.69, 3.555, 11.92], [1.12, 8.774, 16.217], [2.073, 2.758, 8.356], [8.698, 8.666, 16.236], [3.2, 9.048, 21.981], [8.433, 3.645, 18.271], [8.461, 7.663, 20.139], [1.448, 7.934, 22.266], [1.448, 7.697, 20.124], [10.182, 10.179, 18.125], [2.962, 2.192, 18.106], [10.323, 4.963, 18.128], [8.475, 5.111, 19.767], [4.929, 2.403, 19.974], [2.957, 7.482, 18.076], [3.226, 0.902, 19.66], [3.048, 6.319, 19.677], [8.408, 10.373, 19.88], [10.199, 0.021, 23.369], [8.447, 4.118, 23.795], [4.946, 4.118, 23.803], [4.98, 10.307, 19.878], [8.45, 1.312, 23.744], [1.451, 9.372, 23.793], [6.32, 4.826, 18.339], [10.204, 7.655, 18.215], [4.628, 2.692, 16.182], [10.198, 9.048, 21.98], [8.447, 9.37, 23.795], [4.948, 6.561, 23.746], [3.2, 5.268, 23.371], [10.195, 1.271, 21.784], [3.2, 0.017, 23.372], [1.445, 6.562, 23.738], [8.419, 2.396, 20.13], [1.444, 1.314, 23.742], [10.163, 1.063, 19.66], [10.202, 6.286, 19.674], [10.171, 2.458, 18.201], [6.699, 0.019, 23.371], [3.201, 3.798, 21.98], [8.447, 2.682, 22.269], [3.463, 4.743, 18.465], [6.694, 3.799, 21.982], [3.2, 1.271, 21.789], [4.949, 9.369, 23.798], [1.448, 3.67, 18.496], [6.693, 6.522, 21.789], [6.659, 10.04, 17.985], [6.696, 9.05, 21.979], [1.426, 2.415, 20.159], [10.198, 6.52, 21.785], [8.447, 7.934, 22.269], [6.697, 5.267, 23.373], [1.393, 9.0, 18.384], [1.422, 5.138, 19.984], [8.493, 8.956, 18.385], [1.451, 10.397, 19.893], [4.956, 8.775, 18.225], [1.451, 4.12, 23.795], [3.2, 6.521, 21.788], [4.952, 1.312, 23.747], [6.826, 2.268, 18.046], [8.45, 6.559, 23.739], [4.942, 3.304, 18.027], [6.836, 6.296, 19.654], [10.199, 3.796, 21.98], [4.948, 7.931, 22.27], [1.45, 2.682, 22.268], [10.199, 5.268, 23.368], [5.023, 8.251, 16.336], [6.693, 0.968, 19.626], [4.939, 7.33, 19.941], [4.947, 2.681, 22.272], [6.697, 1.273, 21.787], [2.562, 8.95, 14.036], [1.485, 3.824, 16.322], [2.68, 2.216, 16.12], [7.21, 6.494, 15.664], [7.483, 7.255, 12.871], [2.986, 6.803, 15.66], [10.344, 4.926, 16.217], [8.541, 4.166, 16.312], [3.242, 9.984, 18.081], [8.896, 9.01, 12.653], [1.561, 0.801, 15.298], [3.151, 9.854, 11.615], [6.103, 0.195, 15.326], [10.042, 2.237, 13.921], [10.269, 2.823, 10.293], [6.931, 7.51, 18.117]]}, "structure_after_r2SCAN": {"cell_angstrom": [10.5, 10.5, 29.0], "elements": "O Si O Si O O O Si O O Si Si O O Si Si O Si O Si O O O O O O Si O O Si Si O Si O O O O O O O O O Si O Si Si Si Si O O O O O O O O Si Si O O O O Si Si O O Si O O O O Si O O Hf O Hf O O O O O O O Hf Hf O Hf O O O O O O O O O O O Hf O Hf O O O Hf Hf O Hf O Hf O O O O Hf O O O O O Hf Hf Hf O Hf O Hf O O O O O Hf Hf O Hf Hf Hf O Hf O Hf O O O Mg Ba O Ba Mg O O Mg O O Ba Ba Mg O", "tags": "1001101011100111000101100011100111001000000110010111100010001011001111101211211111111112221221112222222121112221222121212221111122212112222111221111111111111111", "positions_angstrom": [[7.12, 2.525, 11.769], [8.084, 5.656, 6.625], [2.458, 1.23, 7.822], [2.067, 0.459, 11.678], [4.118, 6.14, 9.949], [4.621, 7.228, 5.53], [2.232, 3.219, 9.866], [8.967, 0.831, 7.21], [3.837, 7.206, 12.372], [6.216, 7.866, 10.441], [2.187, 3.36, 11.516], [7.81, 8.662, 6.827], [7.625, 8.585, 8.46], [8.536, 6.653, 10.641], [3.166, 6.255, 11.25], [6.656, 9.213, 9.628], [8.011, 5.58, 8.254], [2.859, 3.557, 5.792], [8.404, 7.239, 6.298], [7.036, 6.681, 11.279], [5.014, 1.647, 7.268], [7.995, 0.305, 13.076], [10.066, 6.232, 14.844], [6.356, 9.006, 6.195], [0.539, 3.223, 7.99], [4.599, 8.04, 7.994], [7.095, 3.588, 10.514], [8.739, 4.1, 10.037], [5.005, 9.452, 13.421], [5.016, 5.669, 5.944], [3.93, 6.607, 8.42], [7.134, 10.354, 10.69], [1.24, 7.398, 9.266], [10.135, 8.8, 13.852], [9.648, 1.973, 6.261], [4.716, 5.544, 7.522], [1.157, 0.696, 10.333], [10.43, 6.488, 8.978], [6.643, 5.344, 5.86], [5.637, 10.237, 8.784], [2.336, 6.854, 8.178], [2.965, 3.714, 7.404], [6.07, 1.26, 8.415], [6.527, 5.073, 11.014], [3.716, 8.835, 12.807], [10.417, 3.417, 6.471], [4.815, 8.59, 6.464], [1.125, 9.579, 14.279], [9.85, 0.458, 8.504], [9.627, 9.291, 10.81], [1.035, 0.065, 12.839], [2.803, 1.922, 12.016], [1.772, 6.925, 10.748], [3.967, 4.629, 5.197], [7.546, 1.38, 7.768], [0.984, 8.976, 9.069], [7.85, 1.001, 11.626], [3.644, 0.997, 6.679], [3.87, 9.921, 6.249], [9.304, 4.615, 6.24], [2.99, 4.745, 11.897], [1.226, 3.705, 5.489], [9.051, 5.734, 9.465], [9.896, 7.786, 15.192], [8.76, 9.914, 6.422], [3.258, 1.998, 5.433], [-0.005, 10.101, 9.777], [9.237, 1.435, 11.017], [6.239, 2.648, 9.428], [0.65, 3.45, 11.902], [0.851, 8.379, 15.758], [2.073, 2.758, 8.356], [8.428, 8.205, 15.736], [2.881, 8.518, 21.467], [8.13, 3.149, 17.786], [8.164, 7.157, 19.623], [1.129, 7.404, 21.752], [1.113, 7.192, 19.63], [9.872, 9.675, 17.64], [2.702, 1.724, 17.627], [9.983, 4.445, 17.654], [8.164, 4.612, 19.273], [4.634, 1.892, 19.485], [2.558, 6.96, 17.564], [2.94, 0.383, 19.154], [2.724, 5.829, 19.168], [8.082, 9.859, 19.368], [9.88, -0.509, 22.855], [8.128, 3.588, 23.281], [4.627, 3.588, 23.288], [4.684, 9.791, 19.387], [8.131, 0.782, 23.23], [1.131, 8.842, 23.279], [6.042, 4.321, 17.86], [9.908, 7.143, 17.673], [4.369, 2.37, 15.693], [9.878, 8.518, 21.466], [8.128, 8.84, 23.281], [4.629, 6.031, 23.231], [2.88, 4.738, 22.857], [9.876, 0.741, 21.27], [2.881, -0.513, 22.858], [1.126, 6.032, 23.224], [8.103, 1.888, 19.595], [1.125, 0.784, 23.228], [9.854, 0.558, 19.148], [9.89, 5.796, 19.169], [9.864, 1.944, 17.674], [6.379, -0.511, 22.857], [2.882, 3.268, 21.466], [8.127, 2.152, 21.755], [3.172, 4.261, 17.986], [6.375, 3.269, 21.468], [2.881, 0.741, 21.275], [4.63, 8.839, 23.284], [1.132, 3.169, 18.007], [6.374, 5.992, 21.275], [6.335, 9.529, 17.445], [6.377, 8.52, 21.465], [1.097, 1.907, 19.638], [9.879, 5.99, 21.271], [8.128, 7.404, 21.755], [6.378, 4.737, 22.859], [1.101, 8.505, 17.914], [1.108, 4.634, 19.462], [8.19, 8.451, 17.877], [1.158, 9.901, 19.394], [4.653, 8.228, 17.673], [1.132, 3.59, 23.281], [2.88, 5.991, 21.274], [4.632, 0.782, 23.233], [6.505, 1.75, 17.514], [8.13, 6.029, 23.225], [4.642, 2.857, 17.585], [6.54, 5.805, 19.151], [9.88, 3.266, 21.466], [4.629, 7.401, 21.756], [1.131, 2.152, 21.754], [9.88, 4.738, 22.854], [4.653, 7.474, 15.886], [6.375, 0.441, 19.123], [4.625, 6.82, 19.396], [4.628, 2.151, 21.758], [6.378, 0.743, 21.273], [2.447, 8.688, 13.86], [1.177, 3.4, 15.826], [2.468, 1.83, 15.67], [6.76, 6.168, 15.13], [7.32, 7.231, 12.747], [2.586, 6.233, 15.141], [10.014, 4.568, 15.773], [8.302, 3.579, 15.788], [2.962, 9.463, 17.584], [8.692, 8.9, 12.472], [1.263, 0.39, 15.211], [3.144, 9.752, 11.539], [6.13, 0.396, 15.072], [9.958, 1.959, 14.009], [10.257, 2.776, 10.288], [6.658, 7.007, 17.606]]}, "run_times": ["melt and quench of 2 cells with the learned potential PET-MAD, 64 runs (160 atoms): 2,010 to 4,848 s each on 4 vCPUs (AMD EPYC, Intel Xeon).", "r²SCAN relaxation, 128 runs (160 atoms): 110 to 1,041 s each on 16 vCPUs (AMD EPYC, Intel Xeon).", "HSE06 single point, 4 runs (160 atoms): 398 to 559 s each on 16 vCPUs (AMD EPYC)."]}